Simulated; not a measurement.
{"formula": "NiMnFeS3", "space_group": "P2_1/m", "property": "relaxed structure and formation energy", "method": {"name": "r²SCAN+rVV10", "program": "dft", "known_error": "On layered crystals in our tests, it missed measured formation enthalpies by 0.08 eV per atom and volumes by 1.9% on average. Its competing phases and elements may have used any of our builds. Put on one zero, their energies agreed within 0.13 meV per atom in nine of ten, but about one magnetic run in fifty ended in another state."}, "notes": ["A learned potential took the relaxation's first steps, and DFT finished it. No distortion of lower symmetry was looked for, except any that an order of spins or orbitals brings, so the crystal may be unstable against one.", "The hull is built from a list of measured and predicted phases of these elements, in the same method. Most of those were relaxed by a learned potential and then loosely by DFT, which in a few left the potential's cell as it was.", "In our tests the cohesive energies of 22 transition metals missed by 0.4 eV per atom on average, and a compound carries its elements' errors in proportion.", "A label such as S1 counts that element's sites, in the structure's order.", "Our list of phases has no other structure of this formula, so none was compared.", "r²SCAN+rVV10 can give a metal moments that are too large, or that the real one lacks, and can choose the wrong order."], "caution": "Some of these results are doubtful; see the notes after them.", "values": {"formation_energy_eV_per_atom": -0.573, "energy_above_hull_meV_per_atom": 141, "cohesive_energy_eV_per_atom": 4.33, "band_gap_eV": 0.0, "states_at_fermi_level_per_eV_per_atom": 0.12, "unenhanced_sommerfeld_coefficient_mJ_per_K2_per_mol_of_atoms": 0.28, "density_g_per_cm3": 4.24, "volume_Å3_per_atom": 17.32, "magnetic_order": "antiferromagnetic", "kind_of_order_is_decided_in_this_method": true, "net_moment_μB_per_formula_unit": 0.0, "dimensions_of_bonding": 2, "is_polar": false, "nearest_neighbours_Å": {"Fe–S": 2.19, "Ni–S": 2.24, "Mn–S": 2.42}, "neighbours": {"Ni": "4 S (1 at 2.24, 2 at 2.26 and 1 at 2.34 Å), 2 Ni at 2.52 Å and 3 Mn (1 at 2.63 and 2 at 2.65 Å) [NiS₄ tetrahedron, angles 97 to 116°]", "Mn": "5 S (1 at 2.42, 2 at 2.44 and 2 at 2.55 Å), 3 Ni (1 at 2.63 and 2 at 2.65 Å) and 2 Fe at 2.75 Å", "Fe": "4 S (1 at 2.19, 1 at 2.26 and 2 at 2.28 Å), 2 Fe at 2.69 Å and 2 Mn at 2.75 Å [FeS₄ tetrahedron, angles 100 to 114°]", "S1": "3 Fe (1 at 2.26 and 2 at 2.28 Å) and 1 Mn at 2.42 Å", "S2": "3 Ni (2 at 2.26 and 1 at 2.34 Å) and 2 Mn at 2.55 Å", "S3": "1 Fe at 2.19 Å, 1 Ni at 2.24 Å and 2 Mn at 2.44 Å"}, "shortest_distances_of_other_pairs_Å": {"Mn–Mn": 3.51, "Ni–Fe": 3.91}, "lowest_mixture_of_other_formulas": [{"formula": "FeS", "space_group": "P4/nmm", "share_of_atoms": 0.333, "formation_energy_eV_per_atom": -0.532, "structure_is_from": "the Materials Project"}, {"formula": "MnS", "space_group": "F-43m", "share_of_atoms": 0.333, "formation_energy_eV_per_atom": -1.103, "structure_is_from": "the Materials Project"}, {"formula": "NiS", "space_group": "P6_3/mmc", "share_of_atoms": 0.333, "formation_energy_eV_per_atom": -0.506}], "energy_above_that_mixture_meV_per_atom": 141}, "structure": {"cell": {"a": 6.477, "b": 3.505, "c": 9.253, "beta": 98.34}, "sites": [["Ni", "2e", 0.0631, 0.25, 0.4192], ["Mn", "2e", 0.221, 0.25, 0.697], ["Fe", "2e", 0.617, 0.25, 0.0862], ["S", "2e", 0.5664, 0.25, 0.8388], ["S", "2e", 0.7353, 0.25, 0.497], ["S", "2e", 0.9483, 0.25, 0.179]], "relaxed_in": "r²SCAN+rVV10", "before_relaxation": {"source": "a calculated one from the Open Quantum Materials Database", "space_group": "P2_1/m", "cell": {"a": 6.662, "b": 3.317, "c": 9.249, "beta": 101.4}, "sites": [["Ni", "2e", 0.067, 0.25, 0.4182], ["Mn", "2e", 0.2255, 0.25, 0.7043], ["Fe", "2e", 0.6077, 0.25, 0.083], ["S", "2e", 0.5512, 0.25, 0.8404], ["S", "2e", 0.7301, 0.25, 0.477], ["S", "2e", 0.932, 0.25, 0.1799]]}}, "notes_on_the_results": {"notes": ["The states at the Fermi level are averaged over about 0.1 eV. Its bands overlap so little that this average may be what gives it most of them, so they and the Sommerfeld coefficient are only rough.", "Through its 4 S, Ni shares edges with 2 Ni and 3 Mn, and corners with 2 Ni (Ni–S–Ni 102°), 2 Mn and 1 Fe. Through its 5 S, Mn shares edges with 3 Ni, 2 Mn and 2 Fe, and corners with 2 Ni and 1 Fe. Through its 4 S, Fe shares edges with 2 Mn and 2 Fe, and corners with 1 Ni, 1 Mn and 2 Fe (Fe–S–Fe 100°).", "The strongest bonds, judged by their lengths, form layers, and the shortest contact between those is S–S at 3.49 Å.", "The formation energy is relative to ferromagnetic fcc Ni, antiferromagnetic δ-Mn (lower in r²SCAN+rVV10 than its usual form), ferromagnetic bcc Fe and orthorhombic S₈.", "The MnS in the mixture lies 13 meV per atom below its usual form, which is in space group Fm-3m (COD 9008675).", "Against the structure on which the magnetic orders were first compared, the lowest one's relaxation strains the crystal by up to 1.4% and shifts atoms by up to 0.11 Å.", "Any gap is under 0.05 eV, as the valence and conduction bands touch or nearly do.", "Its bands, in r²SCAN+rVV10, touch or overlap only slightly, and that functional can close a real gap."]}, "run_times": {"relaxation_and_ground_state": ["The learned potential PET-OMat, first guess at the structure, which DFT may not use (12 atoms): 9 s on 4 vCPUs (AMD EPYC).", "r²SCAN+rVV10 single point (12 atoms, 48 k-points, spin-polarised): 5.7 min on 4 vCPUs (AMD EPYC).", "r²SCAN+rVV10 relaxation, 10 runs (spin-polarised): from 16 s (12 atoms, 192 k-points, 2 steps) to 1.9 min (24 atoms, 96 k-points, 8 steps) on 16 vCPUs (AMD EPYC), summing to 11 min.", "r²SCAN+rVV10 single point, 47 runs (spin-polarised, light settings): from 8 s (12 atoms, 168 k-points) to 30 s (24 atoms, 80 k-points) on 16 vCPUs (AMD EPYC), summing to 13 min.", "r²SCAN+rVV10 single point with band energies, 2 runs (24 atoms, 216 k-points, spin-polarised): 35 s (bands at 14 k-points) and 86 s (bands at 180 k-points) on 16 vCPUs (AMD EPYC).", "Together these used 7.5 vCPU-hours."]}}